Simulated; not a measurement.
{"formula": "LaScTiIr2", "space_group": "I-4m2", "property": "optical response and colour of a metal", "method": {"name": "r²SCAN", "program": "dft", "known_error": "In our tests on 21 metals, its reflectance near 633 nm missed the measured one by 4 percentage points in the median, but by 19 to 28 in copper, TiN and AuAl₂, and in an earlier test by 38 in VN."}, "notes": ["The spectrum is that of independent particles, without local fields or spin–orbit coupling. The free electrons' damping isn't calculated, but taken as 0.1 eV. The transitions between bands are smeared by 0.1 eV, and their lifetimes, which would smooth peaks and dips, are left out.", "A reflectance is a flat surface's at normal incidence, and the colour is that of its mirror reflection in daylight. They and ε are means over polarisations. The film is free-standing and has that mean ε, and the sunlight is AM1.5G. The sphere is far smaller than the wavelength, and a value for a range is a mean over photon energy. The dip is the lowest clear local minimum from 390 to 750 nm, and its place is only rough.", "r²SCAN misplaces the f levels of La, so the transitions from or to them are unreliable.", "The lowest plasmon is taken as the first energy at which ε₁ rises through zero with an ε₂ under 2, or under 5 if that zero is sharp. The strongest peak of energy loss can lie far higher. Over 8 eV ε₁ often grazes zero, so the plasmon can be many eV wide, and another zero could have counted. Its energy hasn't been tested against measurement."], "values": {"unscreened_plasma_energy_of_free_electrons_eV": 2.49, "least_unscreened_plasma_energy_over_polarisations_eV": 2.39, "polarisation_of_plasmon_and_onset": "none, as they are those of the mean ε", "lowest_plasmon_eV": 11.7, "interband_onset_eV": null, "reflectance_percent": {"450 nm": 46, "550 nm": 50, "633 nm": 48, "650 nm": 50}, "permittivity_at_633_nm": {"ε1": 3.0, "ε2": 16}, "dip_in_reflectance": {"wavelength_nm": 470, "reflectance_percent": 44}, "interband_ε2": {"0.5 eV": 88, "0.75 eV": 43, "1 eV": 29, "1.25 eV": 23, "1.5 eV": 26, "2 eV": 16, "3 eV": 18, "5 eV": 12}, "colour_CIELAB": {"L*": 75, "a*": -1, "b*": 2, "C*": 2}, "sunlight_absorbed_by_an_opaque_piece_percent": 45, "daylight_through_a_10_nm_film_percent": 24, "width_of_hyperbolic_range_eV": 0.0, "absorption_of_a_small_sphere_in_water_um2_per_um3": {"400 to 700 nm": 13, "700 to 1350 nm": 5.6}, "mean_interband_ε2_from_800_to_2500_nm": 36}, "structure": {"cell": {"a": 4.293, "c": 11.383}, "sites": [["La", "2a", 0, 0, 0], ["Sc", "2c", 0, 0.5, 0.25], ["Ti", "2d", 0, 0.5, 0.75], ["Ir", "4e", 0, 0, 0.3823]], "relaxed_in": "r²SCAN", "starting_structure": "a calculated one from the Alexandria database"}, "ground_state": {"method": "r²SCAN", "program": "dft", "energy_above_hull_meV_per_atom": 52, "magnetic_order": "none"}, "notes_on_the_results": {"notes": ["The free electrons' plasma energy is 2.49 eV (2.5 across c and 2.4 along c). The mean ε₁ first rises through zero at 0.18 eV, but with an ε₂ of 212 that is too damped to count as a plasmon. The lowest zero that is sharp, or has little loss, is the plasmon at 11.70 eV.", "Up to 8 eV, the mean ε₂ of the transitions between bands has a local peak of 18 at 3.0 eV. It is already over 1 at 0.3 eV, the lowest energy that is looked at, so no onset is given. A clear window, in which it stays under 1 just above the plasmon, is looked for only where the plasmon lies under 5 eV.", "At 633 nm, depending on the polarisation, it reflects 46% across c and 51% along c, a contrast of 5 points.", "The absorption of a small sphere of it in water has no strong, clear peak between 0.5 and 5 eV, but rises to 47 μm² per μm³ by 5 eV. The sphere's plasmon needs ε₁ near −3.5 and a small ε₂.", "From 2.24 eV to 3.50 eV, ε₁ is negative for one polarisation and positive for another, and that is the widest of several such stretches. But to count as hyperbolic it has to be larger in size than ε₂ in both, and no such range is 0.05 eV wide. Within that stretch it comes nearest at 2.52 eV, where ε is 7.0 + 9.8i across c and −9.3 + 18i along c."]}, "run_times": {"this_property": ["r²SCAN single point with independent-particle optics (5 atoms, 576 k-points, 98 bands, k·p interpolation between the k-points): 51 s on 4 vCPUs (AMD EPYC)."]}}